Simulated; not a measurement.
{"series": "Core levels after a step on hydroxylated α-Al₂O₃(0001), with 15.3 bridging OH per nm²: TaL₅ binds at O–H and loses L as HL", "what_changes": "the ligand L", "about": "These values are gathered from the members' own records, and the series may have further members that aren't given here. A pair of members is compared in the methods that have both. The methods disagree on it if two put it in opposite orders, each by more than any stated margin, and it's otherwise too close to tell if one is within that margin. Signs are counted likewise. A percentage is null where the mean size is within the margin. Agreement between methods doesn't show that they're right.", "quantities": [{"quantity": "Ta 4f7/2 binding energy from the clean face's vacuum level, in eV", "methods_and_checks": ["Plane-wave PAW DFT in VASP 6.6.1, as the difference of total energies with and without a core hole, corrected on a surface for the hole's periodic images. Each functional takes the same structure, which r²SCAN+rVV10 in our DFT code relaxed, mostly from a learned potential's proposal. Each element's binding energies are tied to one measured line, so the functionals' agreement on their size shows little, and it's their changes between members that test them. The runs have a frozen core, and on our test molecules r²SCAN's 2p shifts of Al, Si, P and S were on average 6 to 7% larger than all-electron PySCF's, by up to 0.6 eV, and some metals' were off by as large a share or more. A small shift whose initial- and final-state parts nearly cancel can be off by a larger one. A member with unlike atoms of an element gives the sort that its note names. Unless the quantity names an element, that atom can be of another element from one member to the next, as the one that binds comes first. Outside metals each face has its own zero, its vacuum level, so a change of binding energy between faces includes that of their potentials, and spectra wouldn't show it as it stands. Members can differ in their site and coverage, and their own records have the known errors."], "members": [{"member": "Cl", "note": "4f7/2 of Ta in Cl4Ta, bonded to 4 Cl, and to 3 O of the surface; its sort is unchecked against measurements", "r²SCAN": 30.88, "HSE06": 30.9, "PBEsol": 30.28}, {"member": "NMe₂", "note": "4f7/2 of Ta in C8H24N4Ta, bonded to 4 N, and to O of the surface; its own record has a doubt; its sort is unchecked against measurements", "r²SCAN": 28.93, "HSE06": 28.91, "PBEsol": 28.45}], "agreement": {"margin": 0.1, "all methods": {"on_each_member's_sign": {"agree": 2, "disagree": 0}, "on_each_pair's_order": {"agree": 1, "disagree": 0}}, "HSE06 against r²SCAN": {"on_each_member's_sign": {"agree": 2, "disagree": 0}, "on_each_pair's_order": {"agree": 1, "disagree": 0}, "mean_difference": 0.0, "mean_absolute_difference_as_percent_of_the_mean_size": 0.1, "mean_absolute_difference_in_changes_between_members_as_percent_of_their_mean_size": 2.1}, "PBEsol against r²SCAN": {"on_each_member's_sign": {"agree": 2, "disagree": 0}, "on_each_pair's_order": {"agree": 1, "disagree": 0}, "mean_difference": -0.54, "mean_absolute_difference_as_percent_of_the_mean_size": 1.8, "mean_absolute_difference_in_changes_between_members_as_percent_of_their_mean_size": 6.2}}}, {"quantity": "shift from the substrate's own line, of a surface atom that the species has changed, in eV", "methods_and_checks": ["Plane-wave PAW DFT in VASP 6.6.1, as the difference of total energies with and without a core hole, corrected on a surface for the hole's periodic images. Each functional takes the same structure, which r²SCAN+rVV10 in our DFT code relaxed, mostly from a learned potential's proposal. Each element's binding energies are tied to one measured line, so the functionals' agreement on their size shows little, and it's their changes between members that test them. The runs have a frozen core, and on our test molecules r²SCAN's 2p shifts of Al, Si, P and S were on average 6 to 7% larger than all-electron PySCF's, by up to 0.6 eV, and some metals' were off by as large a share or more. A small shift whose initial- and final-state parts nearly cancel can be off by a larger one. A member with unlike atoms of an element gives the sort that its note names. Unless the quantity names an element, that atom can be of another element from one member to the next, as the one that binds comes first. Outside metals each face has its own zero, its vacuum level, so a change of binding energy between faces includes that of their potentials, and spectra wouldn't show it as it stands. Members can differ in their site and coverage, and their own records have the known errors."], "members": [{"member": "Cl", "note": "1s of surface O bonded to 2 Al, and to Ta of the species; its sort is unchecked against measurements", "r²SCAN": 0.47, "HSE06": 0.5, "PBEsol": 0.45}, {"member": "NMe₂", "note": "1s of surface O bonded to Al, and to Ta of the species; its own record has a doubt; its sort is unchecked against measurements", "r²SCAN": -0.01, "HSE06": 0.02, "PBEsol": -0.01}], "agreement": {"margin": 0.1, "all methods": {"on_each_member's_sign": {"agree": 1, "disagree": 0, "too_close_to_tell": 1}, "on_each_pair's_order": {"agree": 1, "disagree": 0}}, "HSE06 against r²SCAN": {"on_each_member's_sign": {"agree": 1, "disagree": 0, "too_close_to_tell": 1}, "on_each_pair's_order": {"agree": 1, "disagree": 0}, "mean_difference": 0.03, "mean_absolute_difference_as_percent_of_the_mean_size": 12.5, "mean_absolute_difference_in_changes_between_members_as_percent_of_their_mean_size": 0.0}, "PBEsol against r²SCAN": {"on_each_member's_sign": {"agree": 1, "disagree": 0, "too_close_to_tell": 1}, "on_each_pair's_order": {"agree": 1, "disagree": 0}, "mean_difference": -0.01, "mean_absolute_difference_as_percent_of_the_mean_size": 4.2, "mean_absolute_difference_in_changes_between_members_as_percent_of_their_mean_size": 4.2}}}]}